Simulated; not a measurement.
{"formula": "Ba2PaScAs4", "space_group": "P2/m", "property": "electric field gradients and quadrupole couplings", "method": {"name": "r²SCAN+rVV10", "program": "dft", "known_error": "In our tests on 74 crystals, 83 quadrupole couplings of various elements lay typically 10% from the measured ones, and within 25% four times in five, though small ones can be far off."}, "notes": ["The gradients are for atoms at rest. Vzz is the tensor's principal value of largest size. A coupling is the size of eQVzz/h, for the isotope's tabulated quadrupole moment Q (Stone, IAEA, INDC(NDS)-0833, 2021). A site's number counts its element's sites in the structure's order.", "Spin–orbit coupling is left out, which can move the gradients at and beside Pa. In our tests it moved some heavy elements' by next to nothing, and Bi's in Bi₂Se₃ by over half.", "The remaining notes are on the crystal's structure and ground state.", "Few compounds of Pa have been made, so a missing competing phase is likelier than usual."], "caution": "The crystal's structure or ground state is in some doubt; see the notes after the results.", "values": {"sites": {"Ba1": {"Vzz_1e21_V_per_m2": -8.06, "asymmetry": 0.46, "isotope": "137Ba", "quadrupole_coupling_size_MHz": 46.0, "highest_NQR_line_MHz": 23.8}, "Ba2": {"Vzz_1e21_V_per_m2": -8.3, "asymmetry": 0.18, "isotope": "137Ba", "quadrupole_coupling_size_MHz": 47.3, "highest_NQR_line_MHz": 23.8}, "Pa": {"Vzz_1e21_V_per_m2": null}, "Sc": {"Vzz_1e21_V_per_m2": 0.46, "asymmetry": 0.42, "isotope": "45Sc", "quadrupole_coupling_size_MHz": 2.44, "highest_NQR_line_MHz": 0.515}, "As1": {"Vzz_1e21_V_per_m2": 2.8, "asymmetry": 0.59, "Vzz_axis": "towards a neighbouring Sc", "isotope": "75As", "quadrupole_coupling_size_MHz": 21.1, "highest_NQR_line_MHz": 11.1}, "As2": {"Vzz_1e21_V_per_m2": -4.55, "asymmetry": 0.27, "Vzz_axis": "towards a neighbouring Pa", "isotope": "75As", "quadrupole_coupling_size_MHz": 34.2, "highest_NQR_line_MHz": 17.3}}}, "structure": {"cell": {"a": 7.239, "b": 4.275, "c": 7.781, "beta": 108.46}, "sites": [["Ba", "1a", 0, 0, 0], ["Ba", "1e", 0.5, 0.5, 0], ["Pa", "1f", 0, 0.5, 0.5], ["Sc", "1g", 0.5, 0, 0.5], ["As", "2m", 0.2357, 0, 0.7015], ["As", "2n", 0.2658, 0.5, 0.3005]], "relaxed_in": "r²SCAN+rVV10", "starting_structure": "a calculated one from the Alexandria database"}, "ground_state": {"method": "r²SCAN+rVV10", "program": "dft", "energy_above_hull_meV_per_atom": 40, "magnetic_order": "none"}, "notes_on_the_results": {"notes": ["In 10²¹ V/m², Vzz comes out as +13.1 (asymmetry 0.35) at Pa. That isn't given as a value, since the f shell may be partly filled, and this calculation can't be relied on for which of its orbitals are filled.", "By Löwdin's projections, As1's p orbital along the axis of Vzz holds 1.30 electrons, and the two across it 1.27 each on average; As2's p orbital along the axis of Vzz holds 1.29 electrons, and the two across it 1.32 each on average. These counts move charge from anions to cations, so they compare only between sites with like neighbours, and to about 0.03 electron. In our tests an imbalance of under 0.2 electron followed the gradient poorly.", "The remaining notes are on the crystal's structure and ground state.", "In r²SCAN+rVV10, a gap as narrow as this crystal's is often half the real one, or less."]}, "run_times": {"this_property": ["r²SCAN+rVV10 single point with electric field gradients (8 atoms, 168 k-points): 51 s on 4 vCPUs (Intel Xeon).", "r²SCAN+rVV10 single point (8 atoms, 168 k-points): 52 s on 4 vCPUs (Intel Xeon).", "Together these used 6.9 vCPU-minutes."]}}